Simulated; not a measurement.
{"formula": "La5YAu6", "space_group": "Immm", "property": "orbital make-up of the electronic states", "method": {"name": "r²SCAN, with Löwdin's projections of the states", "program": "our DFT code", "known_error": "In our tests on 61 crystals, our DFT code and VASP agreed within 0.05 eV on a centre and 1 point on a share nine times in ten, but another choice of orbitals often changes a share by 10 to 60% of itself, and typically moves a centre by 0.1 eV, or by 0.3 for an early metal's d and 0.7 for a metal's p."}, "notes": ["Our DFT code projects the states on free atoms' orbitals, made orthogonal by Löwdin's method, and our own script averages over energy, so counts and shares are approximate.", "A shell's centre is the mean energy of the middle 80% of its filled states, over all its element's atoms, and its marks are the means around their 10% and 90% points. Its count includes its share of the bonds, so a formally empty shell has one too.", "Energies are from the Fermi level, and states are counted down to −12 eV, or −17 for La 5d and Y 4d. A shell may have gaps between its marks, so its centre is a mean and needn't be a level. Weight in a distant band can pull a mark far out, and the centre too.", "Densities of states are of both spins, and are converged to about 5%, except beside narrow peaks and in dips. Those at the Fermi level are averaged over about 0.1 eV, so beside a steep edge they take in its tail.", "The rest of the states lies in shells that aren't named, such as most elements' outer s, or in no orbital, as between the atoms. Most metals' empty p shells aren't projected on, so their neighbours' counts and shares take in part of that weight.", "The d shells of La and Y are wide enough to take in part of the neighbours' states, so their weight in the filled states and at the Fermi level can be too high.", "The f shell of La is empty in the free atom, so its count is mixed in from other states, and its weight in the filled states and at the Fermi level depends much on the projection.", "These states are calculated without spin–orbit coupling, which would split Au 5d."], "structure": {"cell": {"a": 5.259, "b": 7.516, "c": 15.861}, "sites": [["La", "2a", 0, 0, 0], ["La", "4i", 0, 0, 0.3281], ["La", "4j", 0.5, 0, 0.1632], ["Y", "2d", 0.5, 0, 0.5], ["Au", "4h", 0, 0.221, 0.5], ["Au", "8l", 0, 0.2645, 0.1584]], "relaxed_in": "r²SCAN", "starting_structure": "a calculated one from the Alexandria database"}, "values": {"filled_shells": {"La 5d": {"electrons_per_atom": 2.2, "centre_eV": -2.37, "lower_mark_eV": -5.4, "upper_mark_eV": -0.2}, "La 4f": {"electrons_per_atom": 0.2, "centre_eV": -2.04, "lower_mark_eV": -5.1, "upper_mark_eV": -0.1}, "Y 4d": {"electrons_per_atom": 2.0, "centre_eV": -2.62, "lower_mark_eV": -5.4, "upper_mark_eV": -0.3}, "Au 5d": {"electrons_per_atom": 9.6, "centre_eV": -4.88, "lower_mark_eV": -5.4, "upper_mark_eV": -4.1}}, "states_at_the_fermi_level_per_eV_per_atom": 0.72, "mean_states_per_eV_per_atom_in_ranges_from_the_fermi_level": {"−1.5 to 0 eV": 0.6, "−0.3 to 0 eV": 0.75, "0 to 0.3 eV": 0.82, "0 to 1.5 eV": 1.23}, "shares_at_the_fermi_level_percent": {"La 5d": 56, "Y 4d": 8, "La 4f": 7, "Au 5d": 6, "the rest": 23}, "states_at_the_fermi_level_per_eV_per_atom_of_its_element": {"La 5d": 0.97, "La 4f": 0.13, "Y 4d": 0.65, "Au 5d": 0.084}}, "ground_state": {"method": "r²SCAN", "program": "our DFT code", "energy_above_hull_meV_per_atom": 64, "magnetic_order": "none"}, "notes_on_the_results": {"notes": ["Within 1.5 eV of the Fermi level the density of states, per eV and atom and averaged over about 0.1 eV, is highest (2.67) at the upper end of that range. Within 1.5 eV of the Fermi level it is lowest (0.25) at the lower end of that range."]}, "run_times": {"this_property": ["Our DFT code, r²SCAN single point with density of states (12 atoms, 7×7×7 k-mesh, 13×13×13 k-mesh for the density of states): 2.5 min on 16 vCPUs (Intel Xeon)."]}}